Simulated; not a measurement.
{"formula": "C10H14", "space_group": "P2_1/c", "property": "band gap", "method": {"name": "HSE06, without phonons or spin–orbit coupling, but for the values that name the coupling", "program": "dft", "known_error": "In our tests on crystals of molecules or rare-gas atoms, HSE06's gap was 2 to 4.6 eV narrower than our G₀W₀'s and 3.8 narrower than one measured band gap, though 0.3 above one edge of absorption."}, "values": {"band_gap_eV": 4.88, "gap_type": "direct", "valence_top_at": "Γ", "conduction_bottom_at": "Γ", "least_direct_gap_eV": 4.88, "band_gap_with_spin_orbit_eV": 4.88}, "structure": {"cell": {"a": 8.532, "b": 5.988, "c": 8.374, "beta": 110.53}, "sites": [["C", "4e", -0.0049, 0.1985, 0.4138], ["C", "4e", 0.134, 0.5445, 0.1537], ["C", "4e", 0.127, 0.1542, 0.5644], ["C", "4e", 0.2742, 0.592, 0.3189], ["C", "4e", 0.3903, 0.7216, 0.8032], ["H", "4e", -0.0074, 0.1457, 0.8468], ["H", "4e", 0.221, 0.6399, 0.4156], ["H", "4e", 0.2258, 0.2768, 0.6141], ["H", "4e", 0.3462, 0.0609, 0.8642], ["H", "4e", 0.3212, 0.5653, 0.7659], ["H", "4e", 0.445, 0.7373, 0.2068], ["H", "4e", 0.4924, 0.6924, 0.9239]], "relaxed_in": "r²SCAN+rVV10", "starting_structure": "a measured one from the Crystallography Open Database"}, "ground_state": {"method": "r²SCAN+rVV10", "program": "dft", "energy_above_hull_meV_per_atom": 83, "band_gap_eV": 4.11, "magnetic_order": "none"}, "notes_on_the_results": {"notes": ["Spin–orbit coupling doesn't change the gap in r²SCAN on this structure, and so is taken not to change HSE06's.", "The remaining notes are on the crystal's structure and ground state.", "Its volume ends 11% smaller and its cell's c ends 7% shorter than in the measured structure from which it began. The calculation leaves out thermal and zero-point expansion."]}, "run_times": {"this_property": ["HSE06 single point with band energies (48 atoms, 18 k-points, bands at 6 k-points): 17 s on 16 vCPUs (AMD EPYC).", "r²SCAN single point (48 atoms, 24 k-points): 12 s on 4 vCPUs (AMD EPYC).", "r²SCAN single point (48 atoms, 96 k-points): 9 s on 16 vCPUs (AMD EPYC).", "r²SCAN single point with band energies, 3 runs (48 atoms, 24 k-points): from 5 s (bands at 10 k-points) to 9 s (bands at 70 k-points) on 16 vCPUs (AMD EPYC), summing to 21 s.", "r²SCAN+SOC single point with band energies (48 atoms, 24 k-points, with a search for the band edges over many further k-points): 12 s on 16 vCPUs (AMD EPYC).", "Together these used 17 vCPU-minutes.", "Of these, the runs added for a study of the band edges with spin–orbit coupling (methods run: r²SCAN, r²SCAN+SOC) used 12 vCPU-minutes.", "A calculation may also rest on runs that weren't added for it."]}}